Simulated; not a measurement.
{"formula": "Sc6SeS5", "space_group": "C2/m", "property": "surface energy and work function", "of": {"face": "(0 1 0)", "terminations": ["Sc2SeS, with Sc2S2 at 1.88 Å beneath it as cut", "Sc2S2, with Sc2S2 at 1.81 Å beneath it as cut"]}, "method": {"name": "r²SCAN on a slab", "program": "dft", "known_error": "In our r²SCAN tests, work functions were 0.2 eV too low on average and up to 0.7 (37 faces of 16 crystals), and five elements' mean surface energies within 21% of measurement; compounds' are untested."}, "notes": ["The surface stress is rough: in our test on one face of a metal, it went from 0.8 to 1.9 N/m with the mesh and the thickness.", "The cut breaks 15.4 Sc–S (2.57 to 2.66 Å), 15.4 Sc–Sc (3.59 to 3.67 Å) and 5.1 Sc–Se (2.75 Å) bonds per nm², for the two new faces together.", "The slab's two sides differ, so its energy and stress are their means, and any pair of numbers is in the order of the terminations.", "The slab is bare and stoichiometric. A learned potential (PET-OMat) chose its cut and starting positions, from which r²SCAN relaxed it, with its middle held. A reconstruction may have been missed, and no other thickness was tried."], "values": {"mean_surface_energy_J_per_m2": 1.0, "work_function_eV": [2.98, 2.9], "mean_tensile_surface_stress_averaged_over_directions_N_per_m": 1.3, "outer_atoms_move_out_from_slab_middle_A": [{"S": 0.01, "Se": 0.19, "Sc": -0.31}, {"Sc": -0.25, "S": 0.04}]}, "structure": {"cell": {"a": 6.432, "b": 11.148, "c": 6.439, "beta": 109.48}, "sites": [["Sc", "4i", 0.2545, 0, 0.735], ["Sc", "8j", 0.2395, 0.3273, 0.7329], ["Se", "2a", 0, 0, 0], ["S", "2d", 0, 0.5, 0.5], ["S", "4g", 0, 0.3331, 0], ["S", "4h", 0, 0.1626, 0.5]], "relaxed_in": "r²SCAN", "starting_structure": "a calculated one from the Alexandria database", "slab": {"atoms": 24, "thickness_A": 11.1, "surface_cell": {"a": 6.43, "b": 6.44, "gamma": 70.5}}}, "ground_state": {"method": "r²SCAN", "program": "dft", "energy_above_hull_meV_per_atom": 31, "magnetic_order": "none"}, "run_times": {"this_property": ["The learned potential PET-OMat, first guess at the structure, which DFT may not use (12 atoms): 7 s on 4 vCPUs (Intel Xeon).", "The learned potential PET-OMat, screening and relaxations of candidate slabs, 3 runs (at most 112 atoms): from 37 s (1 face) to 4.2 min (17 faces) on 16 vCPUs (AMD EPYC), summing to 6.0 min.", "r²SCAN relaxation in a fixed cell, 2 runs (48 atoms, 20 k-points, cell with vacuum): 4 s (4 steps) and 4 s (5 steps) on one H100 GPU.", "r²SCAN single point, 3 runs: from 4 s (12 atoms, 1,050 k-points) to 4 s (48 atoms, 42 k-points, cell with vacuum) on one H100 GPU, summing to 12 s.", "r²SCAN single point (12 atoms, 1,000 k-points): 46 s on 4 vCPUs (AMD EPYC).", "r²SCAN relaxation in a fixed cell (24 atoms, 36 k-points, cell with vacuum, 5 steps): 38 s on 16 vCPUs (AMD EPYC).", "r²SCAN single point, 2 runs: 30 s (12 atoms, 972 k-points) and 38 s (24 atoms, 81 k-points, cell with vacuum) on 16 vCPUs (AMD EPYC).", "Together these used 2.1 vCPU-hours and 20 s of an H100.", "These runs were for 3 cuts of its faces together."]}}